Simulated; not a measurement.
{"formula": "Na3LiHf2Se6", "space_group": "C2/m", "property": "Bader charges", "method": {"name": "r²SCAN, with Bader's analysis of the density", "program": "our DFT code", "known_error": "In our tests on over 100 crystals, our DFT code's and VASP's mean charges of an element differed by 0.01 e in the median, and by about 0.3 e at most, in perchlorates, where our DFT code's match a calculation with all the electrons."}, "notes": ["A Bader charge is not an oxidation state: in a salt it's usually smaller, and in an alloy it also counts how the atoms share the space.", "Our own script averages the atoms' charges, and gives any maximum of the density on a bond between two like atoms of a non-metal or metalloid to those atoms.", "The values leave out spin–orbit coupling.", "The remaining notes are on the crystal's structure and ground state.", "The gap in r²SCAN is typically 20 to 30% too narrow, by our tests.", "With spin–orbit coupling a gap in r²SCAN is usually too narrow, so it needn't be nearer the real one than the gap without."], "values": {"mean_charges_e": {"Na": 0.86, "Li": 0.91, "Hf": 2.15, "Se": -1.3}, "mean_basin_volumes_Å3": {"Na": 9.4, "Li": 4.0, "Hf": 13.3, "Se": 36.0}}, "structure": {"cell": {"a": 6.805, "b": 11.792, "c": 7.219, "beta": 108.37}, "sites": [["Na", "2a", 0, 0, 0], ["Na", "4g", 0, 0.3387, 0], ["Li", "2d", 0, 0.5, 0.5], ["Hf", "4h", 0, 0.1677, 0.5], ["Se", "4i", 0.225, 0, 0.7192], ["Se", "8j", 0.2481, 0.3257, 0.7202]], "relaxed_in": "r²SCAN", "starting_structure": "a calculated one from the Alexandria database"}, "ground_state": {"method": "r²SCAN", "program": "our DFT code", "energy_above_hull_meV_per_atom": 0, "magnetic_order": "none"}, "run_times": {"this_property": ["Our DFT code, r²SCAN single point with Bader charges (12 atoms, 180 k-points): 11 s on 16 vCPUs (Intel Xeon)."]}}